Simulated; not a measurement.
{"formula": "KCe2CuS5", "space_group": "I4/mcm", "property": "effective masses", "method": {"name": "r²SCAN without spin–orbit coupling or phonons, as the bare bands' conductivity masses, averaged over each edge's carriers at 300 K", "program": "The DFT code and BoltzTraP2 26.3.1"}, "notes": ["A carrier's mass is the harmonic mean over directions.", "The distance to the next band is the least at one k-point, among the states within 0.1 eV of the edge.", "A density-of-states mass gives the effective density of states at 300 K, and can lie under the conductivity mass where a band isn't parabolic.", "Values are capped at 50 mₑ. A heavier mass is only rough, and the interpolation's noise can make it far too light.", "Coordinates of k are in the reciprocal axes of the conventional cell.", "The remaining notes are on the crystal's structure and ground state.", "r²SCAN leaves the 4f electron of trivalent Ce at the Fermi level, which can make an insulator a metal. A partly filled 4f shell has several states in r²SCAN, and a calculation can end in one that is up to 0.1 eV per atom above the lowest.", "r²SCAN puts Cu's and Ag's filled d levels too high, so such a compound's gap is typically 0.6 to 1.1 eV too narrow, and can close."], "caution": "Some of these results are doubtful; see the notes after them.", "values": {"electron_mass_mₑ": 17, "electron_masses_by_direction_mₑ": {"in the ab plane": 12, "along c": "over 50"}, "electron_density_of_states_mass_mₑ": 12, "effective_density_of_conduction_states_at_300_K_per_cm3": 1e+21, "conduction_bottom_at": "zone-boundary point k = (0, 0, 1)", "distance_to_the_next_conduction_band_eV": 0.0, "hole_mass_mₑ": 1.1, "hole_masses_by_direction_mₑ": {"in the ab plane": 1.0, "along c": 1.1}, "hole_density_of_states_mass_mₑ": 2.3, "effective_density_of_valence_states_at_300_K_per_cm3": 9e+19, "valence_top_at": "zone-boundary point k = (0.5, 0.5, 0)", "distance_to_the_next_valence_band_eV": 0.0}, "structure": {"cell": {"a": 7.747, "c": 13.378}, "sites": [["K", "4a", 0, 0, 0.25], ["Ce", "8h", 0.1657, 0.6657, 0], ["Cu", "4b", 0, 0.5, 0.25], ["S", "4c", 0, 0, 0], ["S", "16l", 0.1444, 0.6444, 0.3714]], "relaxed_in": "r²SCAN", "starting_structure": "a calculated one from the Alexandria database"}, "ground_state": {"method": "r²SCAN", "program": "dft", "energy_above_hull_meV_per_atom": 69, "magnetic_order": "none"}, "notes_on_the_results": {"notes": ["Electrons, whose edge lies at the zone-boundary point k = (0, 0, 1): 11.6 mₑ in the ab plane and 360 along c, with a harmonic mean of 17.1. Their density-of-states mass, with all bands and valleys, is 12.0 mₑ. At the edge's own wavevector, the next band lies 0.07 eV higher. Among the states within 0.1 eV of the edge, that vertical distance falls to zero.", "The gap of these bands, 0.29 eV, is well under HSE06's with spin–orbit coupling, 0.79, so their edges may be other states than the real ones, or have other shapes.", "The conduction band may be cerium's 4f, which r²SCAN misplaces.", "The remaining notes are on the crystal's structure and ground state.", "Its Ce comes out tetravalent, with no moment, which is doubtful in a compound without N, O, F or Cl: in our tests Ce was trivalent in all 30 such compounds that had a gap and a measured structure, though most of their formulas ask for that. So the real crystal, if it exists, may have moments on Ce, and then a narrower gap or none, whatever the method's usual error."], "on_the_method": {"known_error": "We have no test on bands as narrow as its electrons', whose masses depend strongly on the functional, and whose real carriers often hop as small polarons."}}, "run_times": {"this_property": ["r²SCAN single point with band energies (18 atoms, 75 k-points, bands at 20 k-points): 37 s on 4 vCPUs (Intel Xeon).", "r²SCAN single point with band energies, 5 runs (18 atoms, 75 k-points): from 21 s (bands at 45 k-points) to 57 s (bands at 320 k-points) on 16 vCPUs (Intel Xeon), summing to 3.3 min.", "BoltzTraP2, band interpolation and Boltzmann transport (18 atoms, 28 bands, 327 irreducible k-points): 19 s on 4 vCPUs (AMD EPYC).", "Together these used 57 vCPU-minutes."]}}